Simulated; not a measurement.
{"formula": "Rb2Mo3O9(SeO3)", "space_group": "P6_3", "property": "band gap", "method": {"name": "HSE06, without phonons or spin–orbit coupling, but for the values that name the coupling", "program": "dft", "known_error": "In our tests on 25 oxides of early transition metals to which it gave 2 to 4 eV, HSE06 missed the measured gap, mostly an edge of absorption, by 0.4 eV on average, and was usually too wide."}, "values": {"band_gap_eV": 3.81, "gap_type": "direct", "valence_top_at": "Γ", "conduction_bottom_at": "Γ", "least_direct_gap_eV": 3.81, "band_gap_with_spin_orbit_eV": 3.77}, "structure": {"cell": {"a": 7.301, "c": 12.08}, "sites": [["Rb", "2b", "1/3", "2/3", 0], ["Rb", "2b", "1/3", "2/3", 0.3837], ["Mo", "6c", 0.1341, 0.3396, 0.6662], ["Se", "2a", 0, 0, 0.4359], ["O", "6c", 0.0868, 0.5472, 0.6193], ["O", "6c", 0.1178, 0.8723, 0.4958], ["O", "6c", 0.1223, 0.252, 0.1789], ["O", "6c", 0.2015, 0.405, 0.802]], "relaxed_in": "r²SCAN", "starting_structure": "a calculated one from the Materials Project"}, "ground_state": {"method": "r²SCAN", "program": "dft", "energy_above_hull_meV_per_atom": 0, "band_gap_eV": 2.89, "magnetic_order": "none"}, "notes_on_the_results": {"notes": ["The conduction bands are as low at K, to within 0.01 eV.", "The gap with spin–orbit coupling is HSE06's, less the 0.04 eV that the coupling takes from the gap in r²SCAN on this structure."]}, "run_times": {"this_property": ["HSE06 single point with band energies (36 atoms, 32 k-points, bands at 3 k-points): 56 s on 32 vCPUs (AMD EPYC).", "r²SCAN+SOC single point with band energies (36 atoms, 32 k-points, with a search for the band edges over many further k-points): 1.9 min on 16 vCPUs (AMD EPYC).", "Together these used 60 vCPU-minutes.", "Of these, the runs added for a study of the band edges with spin–orbit coupling (methods run: r²SCAN+SOC) used 30 vCPU-minutes.", "A calculation may also rest on runs that weren't added for it."]}}